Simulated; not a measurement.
{"formula": "Ba3SrSi2", "space_group": "Pmc2_1", "property": "Seebeck coefficient against doping and temperature", "of": {"carriers": "holes"}, "method": {"name": "Boltzmann equation at a constant relaxation time, on r²SCAN's bands with spin–orbit coupling", "program": "The DFT code and BoltzTraP2 26.3.1", "known_error": "In our tests on 18 doped crystals with gaps under 1 eV in r²SCAN, it missed 76 measured coefficients by 24 μV/K in the median, and nine in ten by under 100. Our checks add no k-points between the lines that a note describes, so a value can occasionally be off by several times what they show, above all where many bands cross near an edge, as in a supercell."}, "notes": ["The undoped values hang on the gap, and the coefficient above all on the assumption that electrons and holes have the same relaxation time. At 300 K they hold only for a perfect crystal, since a real one's defects can outnumber so few carriers.", "Each mass is that of one parabolic band with as many holes and the same conductivity or Seebeck coefficient. Those are of the holes alone, and count the undoped crystal's own among them.", "The values without an axis are for grains of all orientations side by side.", "While one sign of carrier conducts, the coefficient depends on how the relaxation time changes with energy, and not on its length. The second set of values has scattering in proportion to the density of states, which in doped crystals missed measurements by more, nearly always falling short, and sometimes had the wrong sign.", "Doping only moves the Fermi level in the static crystal's bands, which is crude at 10²¹ per cm³. Phonon drag and polarons are left out, and whether the crystal can be so doped or so heated isn't calculated."], "caution": "Some of these results are doubtful; see the notes after them.", "values": {"net_doping_per_cm3": [1e+18, 1e+19, 1e+20, 1e+21], "seebeck_coefficient_microvolt_per_K": {"300 K": [499, 305, 139, 64], "600 K": [112, 409, 248, 117], "900 K": [-95, 44, 302, 160]}, "seebeck_coefficient_with_scattering_by_density_of_states_microvolt_per_K": {"300 K": [434, 238, 68, -35], "600 K": [-150, 283, 147, 0], "900 K": [-212, -158, 158, 45]}, "seebeck_coefficient_by_axis_microvolt_per_K": {"a": {"300 K": [485, 290, 123, 56], "600 K": [201, 397, 230, 109], "900 K": [-7, 128, 297, 155]}, "b": {"300 K": [514, 320, 149, null], "600 K": [null, 410, 249, null], "900 K": [-148, null, 295, null]}, "c": {"300 K": [528, 334, 169, 83], "600 K": [11, 435, 284, 134], "900 K": [-148, -12, 316, 169]}}, "conductivity_over_relaxation_time_1e18_per_ohm_m_s": {"300 K": [0.034, 0.34, 3.1, 18], "600 K": [0.071, 0.24, 2.2, 14], "900 K": [0.52, 0.49, 1.5, 11]}, "conductivity_over_relaxation_time_by_axis_1e18_per_ohm_m_s": {"a": {"300 K": [0.06, 0.59, 5.0, 22], "600 K": [0.095, 0.37, 3.2, 18], "900 K": [0.58, 0.59, 2.1, 14]}, "b": {"300 K": [0.024, 0.24, 2.4, 14], "600 K": [0.057, 0.19, 1.7, 11], "900 K": [0.46, 0.42, 1.2, null]}, "c": {"300 K": [0.018, 0.18, 1.9, 17], "600 K": [0.061, 0.17, 1.6, 13], "900 K": [0.52, 0.46, 1.3, 10]}}, "undoped_seebeck_coefficient_microvolt_per_K": {"300 K": -102, "600 K": -90, "900 K": -110}, "undoped_seebeck_coefficient_with_scattering_by_density_of_states_microvolt_per_K": {"300 K": -398, "600 K": -270, "900 K": -216}, "undoped_seebeck_coefficient_by_axis_microvolt_per_K": {"a": {"300 K": 102, "600 K": 10, "900 K": -22}, "b": {"300 K": null, "600 K": -134, "900 K": -161}, "c": {"300 K": -411, "600 K": -183, "900 K": -161}}, "undoped_conductivity_over_relaxation_time_1e18_per_ohm_m_s": {"300 K": 0.00044, "600 K": 0.072, "900 K": 0.53}, "undoped_conductivity_over_relaxation_time_by_axis_1e18_per_ohm_m_s": {"a": {"300 K": 0.00062, "600 K": 0.089, "900 K": 0.58}, "b": {"300 K": 0.00031, "600 K": 0.059, "900 K": 0.47}, "c": {"300 K": 0.0004, "600 K": 0.068, "900 K": 0.53}}, "undoped_carriers_of_each_sign_per_cm3": {"300 K": 5500000000000000.0, "600 K": 1.1e+18, "900 K": 1.1e+19}, "fermi_level_below_the_valence_band_top_eV": {"300 K": [-0.08, -0.02, 0.06, 0.2], "600 K": [-0.21, -0.12, 0.0, 0.17], "900 K": [-0.26, -0.23, -0.09, 0.11]}, "conductivity_mass_in_electron_masses": {"300 K": [0.83, 0.84, 0.91, 1.6], "600 K": [1.2, 1.2, 1.3, 2.0], "900 K": [1.9, 1.9, 1.9, 2.6]}, "seebeck_mass_in_electron_masses": {"300 K": [1.0, 1.1, 1.2, 2.2], "600 K": [1.4, 1.5, 1.6, 2.2], "900 K": [1.9, 1.9, 1.9, 2.2]}, "highest_power_factor_over_relaxation_time_1e10_W_per_m_K2_s": {"300 K": 7.2, "600 K": 19, "900 K": 28}, "doping_at_that_power_factor_per_cm3": {"300 K": 1e+21, "600 K": 8e+20, "900 K": 1e+21}, "seebeck_coefficient_at_that_power_factor_microvolt_per_K": {"300 K": 64, "600 K": 127, "900 K": 162}, "with_a_coefficient_of_at_least_100_microvolt_per_K": {"highest_power_factor_over_relaxation_time_1e10_W_per_m_K2_s": {"300 K": 6.2}, "doping_at_that_power_factor_per_cm3": {"300 K": 2e+20}, "seebeck_coefficient_at_that_power_factor_microvolt_per_K": {"300 K": 110}}, "gap_of_these_bands_eV": 0.42}, "structure": {"cell": {"a": 5.372, "b": 10.114, "c": 8.278}, "sites": [["Ba", "2a", 0, 0.0798, 0], ["Ba", "2a", 0, 0.3345, 0.3673], ["Ba", "2b", 0.5, 0.1685, 0.6642], ["Sr", "2b", 0.5, 0.4166, 0.0308], ["Si", "2a", 0, 0.3514, 0.7741], ["Si", "2b", 0.5, 0.1528, 0.2586]], "relaxed_in": "r²SCAN", "starting_structure": "a calculated one from the Alexandria database"}, "ground_state": {"method": "r²SCAN", "program": "dft", "energy_above_hull_meV_per_atom": 34, "magnetic_order": "none"}, "notes_on_the_results": {"notes": ["The undoped crystal's own electrons and holes change the coefficient by 10 μV/K or more up to 10¹⁹ per cm³ at 600 K and up to 10²⁰ at 900 K, and the second set's often at heavier doping and lower temperature too. Those values, of which some even have their sign reversed, hang on the gap, and on giving electrons and holes the same relaxation time. r²SCAN usually makes a gap too narrow. HSE06 gives these bands a gap of 0.60 eV.", "The bands have a gap of 0.42 eV, against a gap of 0.41 eV without spin–orbit coupling.", "Within 0.3 eV of their top, the valence bands have maxima at Γ (one valley), at the zone-boundary point k = (0.5, 0, 0) (one valley, 0.07 eV lower), at a point near k = (0, 0.31, 0) (2 valleys, in one spin–orbit branch, 0.19 eV lower), at a point near k = (0, 0.31, 0) (one valley, in one spin–orbit branch, 0.21 eV lower) and further off at other points. Here k is in the reciprocal axes of the conventional cell. Valleys with a barrier of under 15 meV between them count as one. Where the coupling parts the spins, a valley that is named for a point may lie beside it. Where two bands cross, the interpolation can make the crossing look like a valley.", "The sums count the calculated bands' states within 1.2 eV of the band edges, with BoltzTraP2's limit on the Fermi function's argument (fd._FD_XMAX) set to 60. For the second set, our script finds the mean squared velocity at each energy in bins of 0.005 meV, on up to eight randomly shifted k-meshes.", "BoltzTraP2 interpolated the bands from 301 k-points that symmetry leaves distinct, and misses further points near the edges by about 1 meV. The crystal's lattice planes lie up to 10.1 Å apart, so each k-point near a band edge was put on a line of 12 across the zone, at right angles to those planes. As a check, the sums were repeated with lines of half as many, and with a Fourier series that is smoother from one line to the next, each time with other random shifts. That changes the given tables of Seebeck coefficients and conductivities by 5% or less, with a coefficient's size taken as at least 86 μV/K and at most 500. Any that it changes by over 5%, or doesn't give, is null, as is an axis's coefficient wherever its conductivity is. So is any mass or power factor that rests on one, or itself changes by over 10%, or whose best doping isn't settled.", "The highest power factor is sought among the dopings of 10¹⁷ to 10²¹ per cm³ that give the coefficient the carriers' own sign, and leave the Fermi level within 0.5 eV of the gap. At 300 K it is still rising at one of those limits. At 300 K its coefficient is under 100 μV/K in size, so the carriers' own conduction of heat would leave a poor thermoelectric.", "The remaining notes are on the crystal's structure and ground state.", "In r²SCAN, a gap as narrow as this crystal's is often half the real one, or less."]}, "run_times": {"this_property": ["r²SCAN+SOC single point with band energies, 3 runs (12 atoms, 54 k-points): from 21 s (bands at 24 k-points) to 56 s (bands at 66 k-points) on 16 vCPUs, summing to 2.2 min.", "r²SCAN+SOC single point with band energies (12 atoms, 54 k-points, bands at 205 k-points): 3.0 min on 16 vCPUs (Intel Xeon).", "BoltzTraP2, band interpolation and Boltzmann transport, 3 runs (12 atoms, 36 bands): from 17 s (301 irreducible k-points) to 27 s (202 irreducible k-points) on 4 vCPUs (AMD EPYC), summing to 63 s.", "BoltzTraP2, band interpolation and search for valleys (12 atoms, 36 bands, 102 irreducible k-points): 2 s on 4 vCPUs (Intel Xeon).", "Together these used 87 vCPU-minutes."]}}